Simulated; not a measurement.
{"formula": "Co3RhSb4", "space_group": "P2/m", "property": "altermagnetism and spin splitting", "method": {"name": "r²SCAN", "program": "dft", "known_error": "Its classing of a given order agreed with a second analysis for all 137 antiferromagnets in our tests, so it is as sure as the calculated order and structure."}, "notes": ["The values leave out spin–orbit coupling.", "The remaining notes are on the crystal's structure and ground state.", "r²SCAN puts the magnetic metals Cr, Fe and Co too low in energy beside many of their compounds, so one that has been made can seem unstable, most of all where that element is among its competing phases.", "r²SCAN can give a metal moments that are too large, or that the real one lacks, and can choose the wrong order."], "structure": {"cell": {"a": 5.279, "b": 3.905, "c": 6.76, "beta": 89.99}, "sites": [["Co", "1a", 0, 0, 0], ["Co", "1d", 0.5, 0, 0], ["Co", "1f", 0, 0.5, 0.5], ["Rh", "1h", 0.5, 0.5, 0.5], ["Sb", "2m", 0.2362, 0, 0.6709], ["Sb", "2n", 0.2456, 0.5, 0.1616]], "relaxed_in": "r²SCAN", "starting_structure": "a calculated one from the Open Quantum Materials Database"}, "values": {"is_altermagnet": false, "largest_spin_moment_within_a_sphere_μB": 0.97}, "ground_state": {"method": "r²SCAN", "program": "dft", "energy_above_hull_meV_per_atom": 106, "magnetic_order": "antiferromagnetic"}, "notes_on_the_results": {"notes": ["In the calculated order, spins are opposed in all of the Co1–Co2 pairs at 2.64 Å. An element's sites are numbered as they come in the structure. The real crystal's pattern can be another.", "It isn't an altermagnet, since a translation takes one spin's atoms to the other's, which makes the two spins' bands the same at every k-point. None of the orders that were searched is one."]}}